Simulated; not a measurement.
{"formula": "CoPdRh2O6", "space_group": "Cmmm", "property": "electric field gradients and quadrupole couplings", "method": {"name": "r²SCAN+U (U = 2.3 eV on Co)", "program": "dft", "known_error": "In our tests on 74 crystals, none a known magnet or with a U, 83 quadrupole couplings lay typically 10% from the measured ones, but small ones can be far off, and in four salts with nearly degenerate d orbitals Fe's Mössbauer splittings were mostly 1.6 to 3 times too large."}, "notes": ["The gradients are for atoms at rest. Vzz is the tensor's principal value of largest size. A coupling is the size of eQVzz/h, for the isotope's tabulated quadrupole moment Q (Stone, IAEA, INDC(NDS)-0833, 2021). A site's number counts its element's sites in the structure's order.", "The gradients are those of the magnetic state, whose order, uneven filling of the orbitals or slight distortion can give a site a gradient or an asymmetry that the structure's symmetry forbids. Where it makes a site's atoms differ, the largest is given. An NQR line leaves out the hyperfine field of that order, which would split it.", "The remaining notes are on the crystal's structure and ground state.", "r²SCAN+U can choose the wrong magnetic order, or give one to a crystal that really has none."], "caution": "Some of these results are doubtful; see the notes after them.", "values": {"sites": {"Co": {"Vzz_1e21_V_per_m2": 8.44, "asymmetry": 0.05, "Vzz_axis": "along a", "isotope": "59Co", "quadrupole_coupling_size_MHz": 85.7, "highest_NQR_line_MHz": 18.4}, "Pd": {"Vzz_1e21_V_per_m2": null}, "Rh": {"Vzz_1e21_V_per_m2": -7.51, "asymmetry": 0.91}, "O1": {"Vzz_1e21_V_per_m2": -5.34, "asymmetry": 0.73, "isotope": "17O", "quadrupole_coupling_size_MHz": 3.3, "highest_NQR_line_MHz": 0.915}, "O2": {"Vzz_1e21_V_per_m2": -6.86, "asymmetry": 0.17, "isotope": "17O", "quadrupole_coupling_size_MHz": 4.25, "highest_NQR_line_MHz": 1.27}}}, "structure": {"cell": {"a": 7.07, "b": 9.93, "c": 3.104}, "sites": [["Co", "2a", 0, 0, 0], ["Pd", "2b", 0.5, 0, 0], ["Rh", "4f", 0.25, 0.25, 0.5], ["O", "4j", 0, 0.1484, 0.5], ["O", "8p", 0.2016, 0.368, 0]], "relaxed_in": "r²SCAN+U (U = 2.3 eV on Co)", "starting_structure": "a calculated one from the Open Quantum Materials Database"}, "ground_state": {"method": "r²SCAN+U", "program": "dft", "energy_above_hull_meV_per_atom": 60, "magnetic_order": "ferrimagnetic"}, "notes_on_the_results": {"notes": ["In 10²¹ V/m², Vzz comes out as +5.87 (asymmetry 0.93) at Pd. That isn't given as a value, since it's what is left of large parts that cancel, on which our codes have disagreed.", "By Löwdin's projections, Co's d orbitals hold 7.20 electrons, and dxy + dx²−y² − (dxz + dyz)/2 − dz² is +0.07, with z along the axis of Vzz. These counts move charge from anions to cations, so they compare only between sites with like neighbours, and to about 0.03 electron. A positive imbalance makes Vzz more positive, but uneven p orbitals, which aren't counted, often outweigh it.", "At Rh, O1 and O2, a coarser mesh of k-points may change the gradient by up to a quarter, or by 0.04 × 10²¹ V/m² where it is small.", "Where the asymmetry is near 1, Vzz's sign and axis say little.", "The remaining notes are on the crystal's structure and ground state.", "The electrons with a U may settle in several states, and this is the lowest that a search found in this cell.", "The crystal comes out as a metal with its U, which suits insulators: a U favours moments, and an order of charges or orbitals that would open a gap can be missed.", "The ground state leaves out spin–orbit coupling, which is strong on Rh, and can change or remove the moments, and with them the order and any gap."]}, "run_times": {"this_property": ["r²SCAN+U single point with electric field gradients, 2 runs (10 atoms, spin-polarised): 59 s (3,510 k-points) and 85 s (1,620 k-points) on 16 vCPUs.", "r²SCAN+U single point (10 atoms, 832 k-points, spin-polarised): 39 s on 16 vCPUs (AMD EPYC).", "Together these used 49 vCPU-minutes."]}}